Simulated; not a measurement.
{"material": "VSb₂ on ZnO(10-10)", "family": "contacts to zinc oxide and gallium oxide", "design": {"semiconductor": "ZnO", "face": "(10-10)", "contact": "VSb2"}, "name": "VSb₂ on ZnO(10-10)", "semiconductor": "ZnO", "semiconductor_face": "(10-10)", "contact": "VSb2", "contact_structure": "relaxed from COD 8100157", "contact_space_group": "I4/mcm", "spin": "none, so any magnetic order is left out", "terminating_element": null, "segregated_element": null, "method": "Periodic cells of alternating semiconductor and contact, each with two interfaces and its own orientation of the contact, which takes the strain. The learned potential PET-MAD chose each cell's endings and arrangement. Our DFT code then relaxed all but the semiconductor's middle in r²SCAN (PAW, 480 eV). A barrier joins r²SCAN's Fermi level to the bulk's HSE06 band edges through the electrostatic potential in that middle, with spin–orbit coupling in the valence edge. It and the interface energy are means of the cell's two interfaces. The interface energy is against the bulk semiconductor and the strained contact, whose strain energy is the learned potential's, at the chemical potentials given, which are in the middle of any range that is left free, and against the pure element for any added atoms. That with no reservoir has each cell at the potentials that favour it least, of those that the two crystals allow. A relaxation has settled once its forces are under 0.12 eV/Å and the next step promises under 0.03 eV, or once they are under 0.35 eV/Å and two steps have gained under 0.03 eV.", "check_against_measurements": {"summary": "This method failed its comparison with measurements on such contacts. Against published electron barriers of 28 contacts on ZnO and β-Ga₂O₃, it was 0.57 eV off (root mean square), and 0.28 eV too low on average. The difference between two contacts was 0.75 eV off, which is worse than the 0.25 eV of predicting none, as it makes barriers vary with the metal far more than measured ones do. Compounds and interface energies are unchecked. That comparison came before the search was made to favour stoichiometric faces, and a rerun of most of its cases was still worse than predicting none. The calculated gaps of ZnO and β-Ga₂O₃ are only 2.50 and 4.19 eV, against a measured 3.35 (as quoted in Allen's thesis, University of Canterbury, 2008) and 4.88 (as quoted by Mock et al., Physical Review B 96, 245205, 2017), so hole barriers are probably too low. So these values are this method's, and aren't known to be a real contact's.", "properties": {}}, "notes": ["every interface is clean and at 0 K; the search lets the outer 3 to 4 Å of each crystal mix, which for a reactive metal can take up most or all of the contact, as that may be only 11 Å thick", "the search is short and can miss the lowest arrangement, and the barriers have no image lowering or band bending", "the k-mesh is shifted to leave out the zone's centre, so states at a band's very edge aren't sampled; a negative barrier means that the Fermi level lies in the band, and its size is rough", "VASP supplied the band edges' small steps from the k-mesh to the true extrema, and the spin–orbit shift", "in choosing the cells, any more or less O than a stoichiometric face has was priced at whichever end of the semiconductor's range of chemical potentials favours it least"], "caution": "Some of these results are doubtful; see the notes after them.", "electron_barrier_eV": -0.04, "hole_barrier_eV": 2.54, "hse06_band_gap_eV": 2.5, "interface_energy_J_per_m2": 0.27, "interface_energy_with_no_reservoir_J_per_m2": 0.67, "values_are": "means over the cells", "cells_without_a_result": 0, "barrier_standard_error_eV": 0.22, "barrier_standard_error_is": "from the difference between a cell's two interfaces", "chemical_potentials_against_the_elements_eV": {"Zn": -1.64, "O": -1.64, "V": -0.09, "Sb": -0.04}, "cells": [{"contact_face": "(110)", "contact_strains_percent": [2.1, -4.0], "area_angstrom2": 50.8, "formula": "O51Sb22V11Zn51", "electron_barrier_eV": 0.21, "hole_barrier_eV": 2.29, "interface_energy_J_per_m2": 0.81, "rough_electron_barriers_at_the_semiconductors_upper_and_lower_faces_from_the_field_in_its_middle_eV": [-0.62, 1.04], "k_mesh": [6, 4, 1], "largest_force_eV_per_angstrom": 0.143, "relaxation_settled": true, "thickest_mixed_layer_angstrom": 1.0, "contact_atoms": 33, "contact_atoms_over_3.6_angstrom_from_the_semiconductors": 21, "structure_from_the_learned_potential": {"lattice_angstrom": [[0.0, 5.226, 0.0], [-9.716, 0.0, 0.0], [-4.71, 0.065, 37.932]], "species": ["Sb", "Sb", "V", "V", "V", "V", "Sb", "Sb", "Sb", "Sb", "Sb", "Sb", "O", "O", "Zn", "O", "Zn", "Zn", "Zn", "Zn", "Zn", "O", "O", "O", "O", "Zn", "Zn", "O", "O", "Zn", "O", "O", "O", "Zn", "Zn", "Zn", "Zn", "O", "Zn", "O", "Zn", "O", "Zn", "O", "Zn", "O", "Zn", "O", "Zn", "O", "Zn", "O", "Zn", "O", "Zn", "O", "Zn", "O", "Zn", "O", "Zn", "O", "Zn", "O", "Zn", "O", "Zn", "O", "Zn", "O", "Zn", "O", "Zn", "O", "Zn", "O", "Zn", "O", "Zn", "O", "Zn", "O", "Zn", "O", "Zn", "Zn", "Zn", "O", "O", "O", "Zn", "O", "O", "Zn", "Zn", "O", "Zn", "Zn", "Zn", "O", "O", "O", "O", "Zn", "Zn", "O", "O", "Zn", "Zn", "Zn", "O", "V", "O", "O", "Sb", "V", "V", "Zn", "Sb", "Sb", "Sb", "Sb", "Sb", "Sb", "Sb", "V", "V", "V", "V", "Sb", "Sb", "Sb", "Sb", "Sb", "Sb"], "cartesian_positions_angstrom": [[-7.25, 1.926, -16.011], [-2.404, 4.531, -16.023], [-4.835, 3.228, -15.289], [-2.4, 1.926, -15.268], [-7.253, 4.531, -15.248], [-9.692, 0.626, -15.175], [-4.826, 0.614, -14.191], [-9.691, 3.247, -14.07], [-8.012, 0.685, -12.875], [-1.656, 0.59, -12.881], [-6.426, 3.21, -12.88], [-3.215, 3.24, -12.884], [-8.097, 3.234, -10.256], [-1.622, 3.246, -10.247], [-8.119, 5.127, -10.193], [-4.861, 3.23, -10.146], [-1.6, 5.13, -10.107], [-4.868, 5.079, -9.895], [-9.713, 2.625, -9.418], [-3.209, 2.616, -9.362], [-6.516, 2.614, -9.359], [-9.706, 0.642, -9.335], [-6.516, 0.632, -9.331], [-3.223, 0.637, -9.321], [0.0, 3.245, -7.486], [-9.71, 5.215, -7.45], [-6.503, 5.215, -7.42], [-3.231, 3.246, -7.449], [-6.486, 3.246, -7.45], [-3.224, 5.214, -7.407], [-4.864, 0.634, -6.543], [-1.606, 0.64, -6.528], [-8.109, 0.642, -6.523], [-4.859, 2.623, -6.545], [-1.604, 2.624, -6.543], [-8.112, 2.625, -6.541], [-4.859, 0.004, -4.665], [-4.858, 3.25, -4.667], [-1.618, 0.002, -4.659], [-1.618, 3.25, -4.666], [-8.098, 0.002, -4.657], [-8.098, 3.25, -4.665], [-6.478, 2.62, -3.74], [-6.478, 0.64, -3.74], [-3.239, 2.62, -3.74], [-3.239, 0.64, -3.74], [0.0, 2.62, -3.74], [0.0, 0.64, -3.74], [-3.239, 0.008, -1.87], [-3.239, 3.253, -1.87], [0.0, 0.008, -1.87], [0.0, 3.253, -1.87], [-6.478, 0.008, -1.87], [-6.478, 3.253, -1.87], [-4.858, 2.62, -0.935], [-4.858, 0.64, -0.935], [-1.619, 2.62, -0.935], [-1.619, 0.64, -0.935], [-8.097, 2.62, -0.935], [-8.097, 0.64, -0.935], [-1.619, 0.008, 0.935], [-1.619, 3.253, 0.935], [-8.097, 0.008, 0.935], [-8.097, 3.253, 0.935], [-4.858, 0.008, 0.935], [-4.858, 3.253, 0.935], [-3.239, 2.62, 1.87], [-3.239, 0.64, 1.87], [0.0, 2.62, 1.87], [0.0, 0.64, 1.87], [-6.478, 2.62, 1.87], [-6.478, 0.64, 1.87], [0.0, 0.008, 3.74], [0.0, 3.253, 3.74], [-6.478, 0.008, 3.74], [-6.478, 3.253, 3.74], [-3.239, 0.008, 3.74], [-3.239, 3.253, 3.74], [-1.621, 2.616, 4.646], [-1.622, 0.637, 4.682], [-8.095, 2.615, 4.647], [-8.095, 0.634, 4.689], [-4.858, 2.619, 4.647], [-4.859, 0.639, 4.684], [-1.633, 5.198, 6.506], [-4.864, 5.206, 6.508], [-8.091, 5.197, 6.518], [-4.854, 3.23, 6.554], [-1.626, 3.22, 6.555], [-8.079, 3.218, 6.557], [-9.711, 2.557, 7.414], [-0.008, 0.581, 7.451], [-3.254, 0.608, 7.48], [-6.46, 2.583, 7.454], [-3.244, 2.588, 7.457], [-6.468, 0.603, 7.496], [-0.053, 5.102, 9.26], [-3.208, 5.168, 9.281], [-6.493, 5.152, 9.297], [-9.694, 3.129, 9.335], [-3.236, 3.197, 9.377], [-6.446, 3.185, 9.385], [-8.137, 0.482, 10.198], [-8.082, 2.448, 10.187], [-1.597, 2.486, 10.225], [-1.616, 0.525, 10.257], [-4.858, 0.661, 10.33], [-4.839, 2.781, 10.416], [-8.285, 4.932, 11.946], [-2.207, 5.046, 12.061], [-1.362, 3.241, 12.098], [-4.808, 0.705, 12.136], [-8.104, 2.921, 12.181], [-6.552, 0.307, 12.614], [-4.704, 3.281, 13.073], [-6.971, 1.924, 13.333], [-0.031, 3.262, 13.345], [-2.532, 1.812, 13.355], [-9.596, 0.63, 14.058], [-7.776, 3.37, 15.67], [-1.532, 3.256, 15.745], [-6.311, 0.658, 15.768], [-3.118, 0.69, 15.848], [-9.542, 0.693, 17.1], [-4.678, 3.278, 17.099], [-9.517, 3.296, 17.996], [-4.696, 0.681, 18.143], [-2.23, 4.617, 18.132], [-7.117, 1.976, 18.088], [-2.286, 2.004, 18.961], [-7.082, 4.586, 18.938], [-8.792, 1.912, 20.359], [-3.935, 4.528, 20.442], [-0.563, 4.676, 20.368], [-5.425, 2.07, 20.431]]}, "structure_relaxed_in_r2scan": {"lattice_angstrom": [[0.0, 5.226, 0.0], [-9.716, 0.0, 0.0], [-4.757, 0.287, 37.96]], "species": ["Sb", "Sb", "V", "V", "V", "V", "Sb", "Sb", "Sb", "Sb", "Sb", "Sb", "O", "O", "Zn", "O", "Zn", "Zn", "Zn", "Zn", "Zn", "O", "O", "O", "O", "Zn", "Zn", "O", "O", "Zn", "O", "O", "O", "Zn", "Zn", "Zn", "Zn", "O", "Zn", "O", "Zn", "O", "Zn", "O", "Zn", "O", "Zn", "O", "Zn", "O", "Zn", "O", "Zn", "O", "Zn", "O", "Zn", "O", "Zn", "O", "Zn", "O", "Zn", "O", "Zn", "O", "Zn", "O", "Zn", "O", "Zn", "O", "Zn", "O", "Zn", "O", "Zn", "O", "Zn", "O", "Zn", "O", "Zn", "O", "Zn", "Zn", "Zn", "O", "O", "O", "Zn", "O", "O", "Zn", "Zn", "O", "Zn", "Zn", "Zn", "O", "O", "O", "O", "Zn", "Zn", "O", "O", "Zn", "Zn", "Zn", "O", "V", "O", "O", "Sb", "V", "V", "Zn", "Sb", "Sb", "Sb", "Sb", "Sb", "Sb", "Sb", "V", "V", "V", "V", "Sb", "Sb", "Sb", "Sb", "Sb", "Sb"], "cartesian_positions_angstrom": [[-7.283, 1.842, -16.04], [-2.436, 4.434, -16.061], [-4.854, 3.135, -15.302], [-2.424, 1.824, -15.305], [-7.299, 4.451, -15.283], [-9.72, 0.525, -15.276], [-4.858, 0.524, -14.119], [-9.73, 3.143, -14.124], [-8.071, 0.617, -12.92], [-1.657, 0.471, -12.927], [-6.474, 3.14, -12.905], [-3.222, 3.126, -12.91], [-8.093, 3.284, -10.219], [-1.621, 3.307, -10.205], [-8.117, 5.174, -10.196], [-4.854, 3.286, -10.156], [-1.597, 5.192, -10.14], [-4.861, 5.138, -9.935], [-9.714, 2.668, -9.41], [-3.214, 2.667, -9.361], [-6.499, 2.662, -9.365], [-9.704, 0.682, -9.331], [-6.506, 0.676, -9.335], [-3.22, 0.683, -9.321], [0.002, 3.273, -7.459], [-9.711, 5.24, -7.464], [-6.5, 5.242, -7.44], [-3.234, 3.276, -7.432], [-6.481, 3.274, -7.438], [-3.22, 5.242, -7.428], [-4.862, 0.655, -6.542], [-1.606, 0.661, -6.526], [-8.104, 0.661, -6.524], [-4.859, 2.641, -6.545], [-1.606, 2.644, -6.545], [-8.106, 2.643, -6.546], [-4.859, 0.008, -4.68], [-4.858, 3.257, -4.653], [-1.617, 0.007, -4.674], [-1.619, 3.257, -4.652], [-8.098, 0.006, -4.673], [-8.097, 3.256, -4.652], [-6.478, 2.62, -3.74], [-6.478, 0.64, -3.74], [-3.239, 2.62, -3.74], [-3.239, 0.64, -3.74], [0.0, 2.62, -3.74], [0.0, 0.64, -3.74], [-3.239, 0.008, -1.87], [-3.239, 3.253, -1.87], [0.0, 0.008, -1.87], [0.0, 3.253, -1.87], [-6.478, 0.008, -1.87], [-6.478, 3.253, -1.87], [-4.858, 2.62, -0.935], [-4.858, 0.64, -0.935], [-1.619, 2.62, -0.935], [-1.619, 0.64, -0.935], [-8.097, 2.62, -0.935], [-8.097, 0.64, -0.935], [-1.619, 0.008, 0.935], [-1.619, 3.253, 0.935], [-8.097, 0.008, 0.935], [-8.097, 3.253, 0.935], [-4.858, 0.008, 0.935], [-4.858, 3.253, 0.935], [-3.239, 2.62, 1.87], [-3.239, 0.64, 1.87], [0.0, 2.62, 1.87], [0.0, 0.64, 1.87], [-6.478, 2.62, 1.87], [-6.478, 0.64, 1.87], [0.0, 0.008, 3.74], [0.0, 3.253, 3.74], [-6.478, 0.008, 3.74], [-6.478, 3.253, 3.74], [-3.239, 0.008, 3.74], [-3.239, 3.253, 3.74], [-1.623, 2.617, 4.656], [-1.624, 0.638, 4.673], [-8.095, 2.616, 4.659], [-8.094, 0.636, 4.681], [-4.856, 2.62, 4.661], [-4.858, 0.64, 4.68], [-1.648, 5.205, 6.514], [-4.848, 5.214, 6.522], [-8.081, 5.208, 6.529], [-4.833, 3.237, 6.552], [-1.636, 3.228, 6.546], [-8.073, 3.226, 6.555], [-9.719, 2.571, 7.418], [-0.013, 0.598, 7.417], [-3.251, 0.618, 7.503], [-6.444, 2.6, 7.467], [-3.235, 2.601, 7.512], [-6.456, 0.62, 7.483], [-0.078, 5.133, 9.243], [-3.222, 5.199, 9.338], [-6.459, 5.198, 9.32], [-9.717, 3.162, 9.31], [-3.204, 3.218, 9.41], [-6.413, 3.227, 9.369], [-8.146, 0.552, 10.118], [-8.078, 2.514, 10.135], [-1.562, 2.497, 10.32], [-1.609, 0.533, 10.276], [-4.854, 0.692, 10.341], [-4.819, 2.796, 10.449], [-8.347, 5.067, 11.889], [-2.152, 4.965, 12.11], [-1.328, 3.173, 12.192], [-4.809, 0.73, 12.19], [-8.112, 3.049, 12.075], [-6.615, 0.467, 12.52], [-4.815, 3.335, 13.129], [-7.149, 2.037, 13.339], [0.199, 3.301, 13.42], [-2.552, 1.859, 13.189], [-9.672, 0.66, 14.054], [-7.854, 3.478, 15.704], [-1.584, 3.348, 15.82], [-6.428, 0.786, 15.786], [-3.127, 0.815, 15.861], [-9.624, 0.804, 17.135], [-4.722, 3.419, 17.048], [-9.611, 3.409, 18.065], [-4.759, 0.816, 18.124], [-2.305, 4.736, 18.161], [-7.208, 2.102, 18.114], [-2.346, 2.128, 18.977], [-7.169, 4.713, 18.945], [-8.877, 2.027, 20.401], [-4.019, 4.638, 20.427], [-0.639, 4.822, 20.42], [-5.5, 2.206, 20.411]]}}, {"contact_face": "(100)", "contact_strains_percent": [-1.4, -6.3], "area_angstrom2": 33.8, "formula": "O31Sb16V10Zn28", "electron_barrier_eV": -0.15, "hole_barrier_eV": 2.64, "interface_energy_J_per_m2": -0.69, "k_mesh": [6, 4, 1], "largest_force_eV_per_angstrom": 0.086, "relaxation_settled": true, "thickest_mixed_layer_angstrom": 1.8, "contact_atoms": 26, "contact_atoms_over_3.6_angstrom_from_the_semiconductors": 14, "structure_from_the_learned_potential": {"lattice_angstrom": [[0.0, 5.226, 0.0], [-6.478, 0.0, 0.0], [-0.855, 0.962, 36.164]], "species": ["Sb", "Sb", "Sb", "Sb", "Zn", "O", "V", "O", "O", "O", "Zn", "Zn", "Zn", "O", "Zn", "O", "O", "O", "Zn", "Zn", "Zn", "O", "Zn", "O", "Zn", "O", "Zn", "O", "Zn", "O", "Zn", "O", "Zn", "O", "Zn", "O", "Zn", "O", "Zn", "O", "Zn", "O", "Zn", "O", "Zn", "O", "Zn", "O", "Zn", "O", "Zn", "O", "O", "Zn", "Zn", "O", "O", "Zn", "Zn", "O", "O", "Zn", "V", "O", "O", "V", "V", "Sb", "Sb", "Sb", "Sb", "V", "V", "Sb", "Sb", "Sb", "Sb", "V", "V", "Sb", "Sb", "Sb", "Sb", "V", "V"], "cartesian_positions_angstrom": [[-3.682, 1.47, -14.108], [-5.865, 4.287, -14.107], [-0.694, 1.631, -12.774], [-2.338, 4.204, -12.615], [-4.721, 2.922, -12.139], [-4.859, 2.645, -10.308], [-1.636, 0.536, -10.242], [-1.649, 2.245, -9.843], [-0.261, 5.101, -9.473], [-3.016, 5.116, -9.44], [-6.416, 3.07, -9.383], [-3.338, 3.084, -9.332], [-0.006, 5.169, -7.399], [-6.463, 3.19, -7.442], [-3.232, 5.183, -7.383], [-3.254, 3.198, -7.405], [-4.864, 0.6, -6.581], [-1.613, 0.61, -6.55], [-1.613, 2.586, -6.525], [-4.866, 2.576, -6.494], [-4.859, -0.003, -4.637], [-4.86, 3.249, -4.672], [-1.619, -0.007, -4.631], [-1.618, 3.244, -4.685], [0.0, 2.62, -3.74], [0.0, 0.64, -3.74], [-3.239, 2.62, -3.74], [-3.239, 0.64, -3.74], [-3.239, 0.008, -1.87], [-3.239, 3.253, -1.87], [0.0, 0.008, -1.87], [0.0, 3.253, -1.87], [-4.858, 2.62, -0.935], [-4.858, 0.64, -0.935], [-1.619, 2.62, -0.935], [-1.619, 0.64, -0.935], [-1.619, 0.008, 0.935], [-1.619, 3.253, 0.935], [-4.858, 0.008, 0.935], [-4.858, 3.253, 0.935], [-3.239, 2.62, 1.87], [-3.239, 0.64, 1.87], [0.0, 2.62, 1.87], [0.0, 0.64, 1.87], [0.0, 0.008, 3.74], [0.0, 3.253, 3.74], [-3.239, 0.008, 3.74], [-3.239, 3.253, 3.74], [-1.611, 2.581, 4.585], [-1.62, 0.616, 4.687], [-4.862, 2.623, 4.65], [-4.872, 0.643, 4.706], [-1.494, 3.23, 6.45], [-1.66, 5.208, 6.546], [-4.918, 0.026, 6.572], [-4.835, 3.276, 6.599], [-3.296, 0.744, 7.368], [-3.133, 2.669, 7.266], [-6.421, 2.558, 7.439], [-0.063, 0.603, 7.554], [-1.784, 4.234, 8.911], [-3.206, 0.67, 9.365], [-0.365, 0.278, 9.511], [-4.982, 4.994, 9.729], [-6.238, 2.205, 9.727], [-1.446, 2.956, 10.094], [-5.751, 3.73, 10.876], [-3.399, 2.52, 11.867], [-1.388, 5.026, 11.963], [-4.559, 5.118, 13.137], [-0.25, 2.498, 13.172], [-2.4, 3.845, 14.345], [-2.398, 1.2, 14.221], [-4.646, 2.533, 15.292], [-0.126, 5.126, 15.305], [-3.412, 5.154, 16.57], [-1.375, 2.509, 16.569], [-5.631, 1.215, 17.64], [-5.63, 3.826, 17.634], [-1.376, 5.135, 18.684], [-3.407, 2.522, 18.689], [-0.141, 2.549, 19.964], [-4.642, 5.108, 19.975], [-2.395, 3.831, 20.973], [-2.398, 1.202, 20.977]]}, "structure_relaxed_in_r2scan": {"lattice_angstrom": [[0.0, 5.226, 0.0], [-6.478, 0.0, 0.0], [-0.819, 1.008, 36.151]], "species": ["Sb", "Sb", "Sb", "Sb", "Zn", "O", "V", "O", "O", "O", "Zn", "Zn", "Zn", "O", "Zn", "O", "O", "O", "Zn", "Zn", "Zn", "O", "Zn", "O", "Zn", "O", "Zn", "O", "Zn", "O", "Zn", "O", "Zn", "O", "Zn", "O", "Zn", "O", "Zn", "O", "Zn", "O", "Zn", "O", "Zn", "O", "Zn", "O", "Zn", "O", "Zn", "O", "O", "Zn", "Zn", "O", "O", "Zn", "Zn", "O", "O", "Zn", "V", "O", "O", "V", "V", "Sb", "Sb", "Sb", "Sb", "V", "V", "Sb", "Sb", "Sb", "Sb", "V", "V", "Sb", "Sb", "Sb", "Sb", "V", "V"], "cartesian_positions_angstrom": [[-3.684, 1.422, -14.082], [-5.892, 4.211, -14.089], [-0.729, 1.589, -12.736], [-2.319, 4.124, -12.602], [-4.726, 2.87, -12.106], [-4.862, 2.635, -10.264], [-1.621, 0.561, -10.259], [-1.657, 2.258, -9.774], [-0.233, 5.133, -9.471], [-3.027, 5.156, -9.437], [-6.43, 3.108, -9.389], [-3.332, 3.147, -9.341], [-0.003, 5.224, -7.447], [-6.46, 3.239, -7.42], [-3.228, 5.244, -7.435], [-3.257, 3.251, -7.384], [-4.862, 0.631, -6.573], [-1.609, 0.642, -6.543], [-1.615, 2.62, -6.542], [-4.865, 2.61, -6.502], [-4.859, 0.006, -4.665], [-4.86, 3.258, -4.65], [-1.619, 0.0, -4.659], [-1.618, 3.251, -4.667], [0.0, 2.62, -3.74], [0.0, 0.64, -3.74], [-3.239, 2.62, -3.74], [-3.239, 0.64, -3.74], [-3.239, 0.008, -1.87], [-3.239, 3.253, -1.87], [0.0, 0.008, -1.87], [0.0, 3.253, -1.87], [-4.858, 2.62, -0.935], [-4.858, 0.64, -0.935], [-1.619, 2.62, -0.935], [-1.619, 0.64, -0.935], [-1.619, 0.008, 0.935], [-1.619, 3.253, 0.935], [-4.858, 0.008, 0.935], [-4.858, 3.253, 0.935], [-3.239, 2.62, 1.87], [-3.239, 0.64, 1.87], [0.0, 2.62, 1.87], [0.0, 0.64, 1.87], [0.0, 0.008, 3.74], [0.0, 3.253, 3.74], [-3.239, 0.008, 3.74], [-3.239, 3.253, 3.74], [-1.616, 2.588, 4.621], [-1.618, 0.619, 4.67], [-4.853, 2.628, 4.685], [-4.874, 0.649, 4.666], [-1.536, 3.245, 6.466], [-1.691, 5.219, 6.553], [-4.915, 0.022, 6.544], [-4.816, 3.275, 6.609], [-3.32, 0.741, 7.322], [-3.13, 2.686, 7.461], [-6.435, 2.593, 7.411], [-0.053, 0.64, 7.509], [-1.766, 4.398, 8.9], [-3.194, 0.83, 9.349], [-0.314, 0.408, 9.452], [-4.99, 5.089, 9.811], [-6.216, 2.294, 9.732], [-1.434, 3.087, 10.046], [-5.679, 3.766, 10.915], [-3.317, 2.614, 11.898], [-1.385, 5.123, 11.907], [-4.523, 5.131, 13.203], [-0.216, 2.548, 13.216], [-2.365, 3.859, 14.399], [-2.365, 1.238, 14.293], [-4.629, 2.528, 15.309], [-0.108, 5.135, 15.321], [-3.382, 5.136, 16.608], [-1.371, 2.514, 16.608], [-5.607, 1.197, 17.635], [-5.62, 3.809, 17.683], [-1.377, 5.125, 18.711], [-3.377, 2.512, 18.707], [-0.111, 2.529, 20.001], [-4.639, 5.099, 20.005], [-2.378, 3.82, 20.963], [-2.378, 1.201, 20.982]]}}, {"contact_face": "(110)", "contact_strains_percent": [4.6, -6.3], "area_angstrom2": 50.8, "formula": "O50Sb24V17Zn49", "electron_barrier_eV": -0.09, "hole_barrier_eV": 2.59, "interface_energy_J_per_m2": 0.2, "rough_electron_barriers_at_the_semiconductors_upper_and_lower_faces_from_the_field_in_its_middle_eV": [0.14, -0.32], "k_mesh": [6, 4, 1], "largest_force_eV_per_angstrom": 0.096, "relaxation_settled": true, "thickest_mixed_layer_angstrom": 1.5, "contact_atoms": 41, "contact_atoms_over_3.6_angstrom_from_the_semiconductors": 24, "structure_from_the_learned_potential": {"lattice_angstrom": [[0.0, 5.226, 0.0], [-9.716, 0.0, 0.0], [2.845, 1.142, 39.372]], "species": ["Sb", "Sb", "Sb", "Sb", "Sb", "V", "V", "V", "Sb", "Zn", "O", "V", "O", "V", "O", "Zn", "Zn", "Zn", "O", "O", "Zn", "O", "O", "O", "Zn", "Zn", "O", "O", "Zn", "O", "Zn", "Zn", "Zn", "O", "Zn", "O", "Zn", "O", "Zn", "O", "Zn", "O", "Zn", "O", "Zn", "O", "Zn", "O", "Zn", "O", "Zn", "O", "Zn", "O", "Zn", "O", "Zn", "O", "Zn", "O", "Zn", "O", "Zn", "O", "Zn", "O", "Zn", "O", "Zn", "O", "Zn", "O", "Zn", "O", "Zn", "O", "Zn", "O", "Zn", "O", "Zn", "Zn", "Zn", "O", "O", "O", "O", "Zn", "O", "O", "Zn", "Zn", "Zn", "Zn", "Zn", "O", "O", "O", "O", "O", "Zn", "Zn", "O", "Zn", "Zn", "Zn", "Zn", "O", "O", "O", "Sb", "V", "V", "V", "V", "Sb", "Sb", "Sb", "Sb", "Sb", "Sb", "Sb", "V", "V", "V", "V", "Sb", "Sb", "Sb", "Sb", "Sb", "Sb", "Sb", "Sb", "V", "V", "V", "V", "Sb", "Sb"], "cartesian_positions_angstrom": [[-1.275, 2.056, -14.154], [-6.045, 4.651, -14.129], [-3.019, 4.629, -14.094], [-7.896, 1.992, -14.002], [-9.493, 4.683, -12.454], [-7.17, 3.49, -11.779], [-2.084, 3.333, -11.698], [-6.92, 0.442, -11.625], [-4.717, 2.322, -11.526], [-4.174, 4.97, -11.302], [-1.593, 1.601, -11.22], [-1.621, 0.143, -10.276], [-8.017, 3.179, -10.032], [-8.371, 4.984, -10.003], [-6.832, 0.593, -9.501], [-0.344, 2.825, -9.447], [-3.073, 2.738, -9.317], [-6.203, 2.532, -9.328], [-0.044, 0.77, -9.243], [-2.893, 0.644, -9.143], [-6.488, 5.165, -7.498], [-6.438, 3.189, -7.538], [-0.021, 3.246, -7.5], [-3.251, 3.212, -7.453], [-3.236, 5.18, -7.347], [-0.032, 5.213, -7.328], [-4.902, 0.593, -6.577], [-8.069, 0.613, -6.564], [-8.102, 2.599, -6.585], [-1.627, 0.628, -6.462], [-1.612, 2.595, -6.511], [-4.858, 2.57, -6.51], [-4.864, 0.002, -4.645], [-4.859, 3.247, -4.691], [-1.619, -0.014, -4.594], [-1.62, 3.245, -4.674], [-8.093, -0.004, -4.646], [-8.093, 3.238, -4.725], [-6.478, 2.62, -3.74], [-6.478, 0.64, -3.74], [-3.239, 2.62, -3.74], [-3.239, 0.64, -3.74], [0.0, 2.62, -3.74], [0.0, 0.64, -3.74], [-3.239, 0.008, -1.87], [-3.239, 3.253, -1.87], [0.0, 0.008, -1.87], [0.0, 3.253, -1.87], [-6.478, 0.008, -1.87], [-6.478, 3.253, -1.87], [-4.858, 2.62, -0.935], [-4.858, 0.64, -0.935], [-1.619, 2.62, -0.935], [-1.619, 0.64, -0.935], [-8.097, 2.62, -0.935], [-8.097, 0.64, -0.935], [-1.619, 0.008, 0.935], [-1.619, 3.253, 0.935], [-8.097, 0.008, 0.935], [-8.097, 3.253, 0.935], [-4.858, 0.008, 0.935], [-4.858, 3.253, 0.935], [-3.239, 2.62, 1.87], [-3.239, 0.64, 1.87], [0.0, 2.62, 1.87], [0.0, 0.64, 1.87], [-6.478, 2.62, 1.87], [-6.478, 0.64, 1.87], [0.0, 0.008, 3.74], [0.0, 3.253, 3.74], [-6.478, 0.008, 3.74], [-6.478, 3.253, 3.74], [-3.239, 0.008, 3.74], [-3.239, 3.253, 3.74], [-1.62, 2.622, 4.666], [-1.62, 0.64, 4.675], [-8.099, 2.621, 4.666], [-8.098, 0.64, 4.673], [-4.857, 2.62, 4.657], [-4.855, 0.644, 4.651], [-4.824, 5.2, 6.476], [-1.612, 5.221, 6.521], [-8.115, 5.218, 6.52], [-1.632, 3.24, 6.558], [-4.85, 3.226, 6.552], [-8.109, 3.235, 6.565], [-6.449, 0.612, 7.391], [-6.479, 2.584, 7.437], [-3.242, 0.613, 7.46], [-0.004, 0.627, 7.475], [-0.021, 2.607, 7.48], [-3.238, 2.592, 7.487], [-6.35, 5.135, 9.177], [-3.224, 5.178, 9.288], [-0.04, 5.23, 9.335], [-6.467, 3.175, 9.367], [-0.054, 3.246, 9.384], [-3.28, 3.196, 9.398], [-7.995, 0.627, 10.023], [-1.655, 0.667, 10.206], [-8.14, 2.601, 10.21], [-4.879, 2.488, 10.291], [-4.846, 0.508, 10.302], [-1.654, 2.673, 10.41], [-7.615, 5.287, 11.746], [-1.872, 0.436, 12.152], [-4.431, 5.072, 12.159], [-8.214, 3.104, 12.212], [-5.085, 3.118, 12.264], [-9.525, 0.478, 12.423], [-1.77, 3.102, 13.121], [-4.193, 2.056, 13.501], [-6.767, 3.173, 13.585], [-8.906, 1.856, 13.624], [-8.997, 4.334, 13.692], [-6.437, 0.545, 14.089], [-4.837, 3.205, 15.814], [-3.218, 0.636, 15.827], [-0.264, 0.504, 15.871], [-8.248, 3.124, 15.938], [-6.57, 0.579, 17.273], [-1.721, 3.144, 17.245], [-9.0, 1.834, 18.258], [-4.131, 4.505, 18.188], [-8.962, 4.473, 18.262], [-4.161, 1.867, 18.247], [-1.718, 0.549, 19.066], [-6.549, 3.183, 19.05], [-8.072, 0.565, 20.564], [-3.217, 3.174, 20.565], [-0.198, 3.164, 20.563], [-5.037, 0.552, 20.57], [-6.561, 3.153, 22.05], [-1.712, 0.572, 22.08], [-8.994, 4.477, 22.858], [-4.147, 1.878, 22.921], [-8.994, 1.846, 22.904], [-4.135, 4.474, 22.895], [-1.687, 3.206, 23.912], [-6.574, 0.514, 23.8]]}, "structure_relaxed_in_r2scan": {"lattice_angstrom": [[0.0, 5.226, 0.0], [-9.716, 0.0, 0.0], [2.873, 1.23, 39.535]], "species": ["Sb", "Sb", "Sb", "Sb", "Sb", "V", "V", "V", "Sb", "Zn", "O", "V", "O", "V", "O", "Zn", "Zn", "Zn", "O", "O", "Zn", "O", "O", "O", "Zn", "Zn", "O", "O", "Zn", "O", "Zn", "Zn", "Zn", "O", "Zn", "O", "Zn", "O", "Zn", "O", "Zn", "O", "Zn", "O", "Zn", "O", "Zn", "O", "Zn", "O", "Zn", "O", "Zn", "O", "Zn", "O", "Zn", "O", "Zn", "O", "Zn", "O", "Zn", "O", "Zn", "O", "Zn", "O", "Zn", "O", "Zn", "O", "Zn", "O", "Zn", "O", "Zn", "O", "Zn", "O", "Zn", "Zn", "Zn", "O", "O", "O", "O", "Zn", "O", "O", "Zn", "Zn", "Zn", "Zn", "Zn", "O", "O", "O", "O", "O", "Zn", "Zn", "O", "Zn", "Zn", "Zn", "Zn", "O", "O", "O", "Sb", "V", "V", "V", "V", "Sb", "Sb", "Sb", "Sb", "Sb", "Sb", "Sb", "V", "V", "V", "V", "Sb", "Sb", "Sb", "Sb", "Sb", "Sb", "Sb", "Sb", "V", "V", "V", "V", "Sb", "Sb"], "cartesian_positions_angstrom": [[-1.298, 1.962, -14.39], [-6.108, 4.566, -14.392], [-3.07, 4.483, -14.32], [-7.976, 2.03, -14.298], [-9.553, 4.59, -12.64], [-7.2, 3.473, -11.894], [-2.104, 3.345, -11.822], [-7.163, 0.481, -12.12], [-4.832, 2.186, -11.521], [-4.416, 4.799, -11.57], [-1.704, 1.555, -11.384], [-1.672, 0.188, -10.358], [-7.946, 3.4, -10.12], [-8.039, 5.254, -10.057], [-6.795, 0.698, -9.039], [-0.291, 2.902, -9.599], [-3.038, 2.864, -9.413], [-6.205, 2.565, -9.301], [0.0, 0.736, -9.442], [-2.859, 0.703, -9.171], [-6.49, 5.158, -7.282], [-6.432, 3.212, -7.471], [-0.004, 3.268, -7.599], [-3.244, 3.252, -7.494], [-3.222, 5.224, -7.399], [-0.009, 5.252, -7.489], [-4.841, 0.618, -6.508], [-8.15, 0.632, -6.492], [-8.127, 2.607, -6.611], [-1.584, 0.653, -6.514], [-1.585, 2.632, -6.578], [-4.82, 2.593, -6.522], [-4.854, -0.007, -4.628], [-4.856, 3.245, -4.67], [-1.612, 0.003, -4.656], [-1.619, 3.247, -4.696], [-8.109, -0.014, -4.637], [-8.097, 3.232, -4.714], [-6.478, 2.62, -3.74], [-6.478, 0.64, -3.74], [-3.239, 2.62, -3.74], [-3.239, 0.64, -3.74], [0.0, 2.62, -3.74], [0.0, 0.64, -3.74], [-3.239, 0.008, -1.87], [-3.239, 3.253, -1.87], [0.0, 0.008, -1.87], [0.0, 3.253, -1.87], [-6.478, 0.008, -1.87], [-6.478, 3.253, -1.87], [-4.858, 2.62, -0.935], [-4.858, 0.64, -0.935], [-1.619, 2.62, -0.935], [-1.619, 0.64, -0.935], [-8.097, 2.62, -0.935], [-8.097, 0.64, -0.935], [-1.619, 0.008, 0.935], [-1.619, 3.253, 0.935], [-8.097, 0.008, 0.935], [-8.097, 3.253, 0.935], [-4.858, 0.008, 0.935], [-4.858, 3.253, 0.935], [-3.239, 2.62, 1.87], [-3.239, 0.64, 1.87], [0.0, 2.62, 1.87], [0.0, 0.64, 1.87], [-6.478, 2.62, 1.87], [-6.478, 0.64, 1.87], [0.0, 0.008, 3.74], [0.0, 3.253, 3.74], [-6.478, 0.008, 3.74], [-6.478, 3.253, 3.74], [-3.239, 0.008, 3.74], [-3.239, 3.253, 3.74], [-1.621, 2.62, 4.679], [-1.619, 0.639, 4.67], [-8.098, 2.62, 4.678], [-8.098, 0.639, 4.666], [-4.856, 2.62, 4.67], [-4.854, 0.645, 4.642], [-4.815, 5.205, 6.481], [-1.606, 5.224, 6.534], [-8.11, 5.22, 6.529], [-1.629, 3.242, 6.557], [-4.844, 3.231, 6.55], [-8.102, 3.237, 6.562], [-6.442, 0.62, 7.375], [-6.471, 2.59, 7.46], [-3.236, 0.621, 7.453], [0.004, 0.63, 7.472], [-0.016, 2.608, 7.494], [-3.234, 2.598, 7.514], [-6.333, 5.151, 9.177], [-3.215, 5.195, 9.306], [-0.022, 5.236, 9.359], [-6.457, 3.19, 9.367], [-0.036, 3.251, 9.376], [-3.269, 3.214, 9.401], [-7.971, 0.629, 10.027], [-1.641, 0.678, 10.199], [-8.129, 2.592, 10.218], [-4.865, 2.526, 10.336], [-4.841, 0.548, 10.281], [-1.634, 2.672, 10.411], [-7.59, 5.248, 11.754], [-1.831, 0.408, 12.175], [-4.453, 5.146, 12.165], [-8.204, 3.047, 12.193], [-5.055, 3.197, 12.259], [-9.49, 0.458, 12.421], [-1.783, 3.076, 13.109], [-4.286, 2.075, 13.558], [-6.753, 3.196, 13.581], [-8.908, 1.876, 13.642], [-8.948, 4.297, 13.686], [-6.46, 0.555, 14.179], [-4.959, 3.217, 15.883], [-3.251, 0.703, 15.854], [-0.268, 0.526, 15.891], [-8.183, 3.134, 15.944], [-6.577, 0.594, 17.251], [-1.772, 3.179, 17.179], [-9.04, 1.848, 18.26], [-4.156, 4.522, 18.21], [-8.965, 4.508, 18.247], [-4.214, 1.879, 18.269], [-1.745, 0.581, 19.044], [-6.587, 3.19, 19.081], [-8.076, 0.582, 20.546], [-3.217, 3.193, 20.533], [-0.257, 3.189, 20.516], [-5.101, 0.57, 20.548], [-6.592, 3.188, 22.023], [-1.74, 0.575, 22.043], [-8.996, 4.479, 22.802], [-4.193, 1.916, 22.857], [-9.031, 1.877, 22.838], [-4.155, 4.494, 22.827], [-1.693, 3.197, 23.957], [-6.627, 0.566, 23.834]]}}, {"contact_face": "(112)", "contact_strains_percent": [4.6, -3.5], "area_angstrom2": 50.8, "formula": "O54Sb18V12Zn54", "electron_barrier_eV": -0.12, "hole_barrier_eV": 2.62, "interface_energy_J_per_m2": 0.79, "k_mesh": [6, 4, 1], "largest_force_eV_per_angstrom": 0.067, "relaxation_settled": true, "thickest_mixed_layer_angstrom": 0.0, "contact_atoms": 30, "contact_atoms_over_3.6_angstrom_from_the_semiconductors": 17, "structure_from_the_learned_potential": {"lattice_angstrom": [[0.0, 5.226, 0.0], [-9.716, 0.0, 0.0], [0.156, 1.306, 37.529]], "species": ["Sb", "Sb", "V", "V", "Sb", "Sb", "V", "Sb", "Sb", "V", "V", "O", "O", "Zn", "Zn", "Zn", "O", "O", "Zn", "Zn", "O", "O", "Zn", "O", "O", "O", "Zn", "Zn", "Zn", "Zn", "O", "O", "Zn", "Zn", "O", "O", "O", "O", "Zn", "Zn", "Zn", "Zn", "O", "Zn", "O", "Zn", "O", "Zn", "O", "Zn", "O", "Zn", "O", "Zn", "O", "Zn", "O", "Zn", "O", "Zn", "O", "Zn", "O", "Zn", "O", "Zn", "O", "Zn", "O", "Zn", "O", "Zn", "O", "Zn", "O", "Zn", "O", "Zn", "O", "Zn", "O", "Zn", "O", "Zn", "O", "Zn", "O", "Zn", "O", "Zn", "Zn", "Zn", "O", "O", "O", "O", "Zn", "Zn", "O", "O", "Zn", "Zn", "Zn", "Zn", "O", "O", "O", "Zn", "O", "Zn", "O", "O", "Zn", "O", "Zn", "Zn", "Zn", "O", "O", "V", "V", "Sb", "Sb", "V", "Sb", "Sb", "Sb", "Sb", "V", "V", "Sb", "Sb", "Sb", "Sb", "V", "V", "Sb", "Sb"], "cartesian_positions_angstrom": [[-4.783, 4.849, -16.443], [-7.774, 4.797, -16.343], [-8.798, 2.2, -16.368], [-3.867, 2.196, -16.304], [-1.461, 0.783, -15.396], [-6.315, 2.266, -14.76], [-8.47, 0.728, -14.006], [-3.33, 3.403, -13.911], [-9.347, 3.396, -13.831], [-6.464, 4.839, -13.26], [-3.339, 0.784, -13.183], [-5.028, 0.573, -12.239], [-7.775, 0.566, -12.161], [-1.471, 2.63, -12.13], [-5.137, 2.674, -12.091], [-7.613, 2.625, -12.008], [-2.1, 0.691, -11.986], [-1.605, 3.18, -10.302], [-8.091, 5.151, -10.269], [-4.887, 5.168, -10.258], [-4.835, 3.191, -10.233], [-8.088, 3.176, -10.209], [-1.662, 5.14, -10.18], [-0.01, 0.564, -9.402], [-6.488, 0.58, -9.347], [-3.285, 0.57, -9.33], [-3.224, 2.542, -9.316], [-9.708, 2.541, -9.31], [-6.454, 2.553, -9.255], [-9.717, 5.191, -7.462], [-0.005, 3.212, -7.487], [-3.228, 3.208, -7.485], [-6.481, 5.199, -7.437], [-3.254, 5.185, -7.426], [-6.471, 3.223, -7.442], [-1.618, 0.606, -6.559], [-8.109, 0.616, -6.556], [-4.865, 0.615, -6.536], [-8.104, 2.595, -6.516], [-1.616, 2.586, -6.519], [-4.843, 2.592, -6.512], [-4.86, 0.001, -4.643], [-4.856, 3.249, -4.676], [-1.619, 0.003, -4.654], [-1.619, 3.247, -4.684], [-8.098, 0.005, -4.654], [-8.098, 3.251, -4.68], [-6.478, 2.62, -3.74], [-6.478, 0.64, -3.74], [-3.239, 2.62, -3.74], [-3.239, 0.64, -3.74], [0.0, 2.62, -3.74], [0.0, 0.64, -3.74], [-3.239, 0.008, -1.87], [-3.239, 3.253, -1.87], [0.0, 0.008, -1.87], [0.0, 3.253, -1.87], [-6.478, 0.008, -1.87], [-6.478, 3.253, -1.87], [-4.858, 2.62, -0.935], [-4.858, 0.64, -0.935], [-1.619, 2.62, -0.935], [-1.619, 0.64, -0.935], [-8.097, 2.62, -0.935], [-8.097, 0.64, -0.935], [-1.619, 0.008, 0.935], [-1.619, 3.253, 0.935], [-8.097, 0.008, 0.935], [-8.097, 3.253, 0.935], [-4.858, 0.008, 0.935], [-4.858, 3.253, 0.935], [-3.239, 2.62, 1.87], [-3.239, 0.64, 1.87], [0.0, 2.62, 1.87], [0.0, 0.64, 1.87], [-6.478, 2.62, 1.87], [-6.478, 0.64, 1.87], [0.0, 0.008, 3.74], [0.0, 3.253, 3.74], [-6.478, 0.008, 3.74], [-6.478, 3.253, 3.74], [-3.239, 0.008, 3.74], [-3.239, 3.253, 3.74], [-1.617, 2.616, 4.653], [-1.619, 0.635, 4.685], [-8.098, 2.622, 4.656], [-8.098, 0.641, 4.679], [-4.86, 2.614, 4.643], [-4.856, 0.637, 4.676], [-4.843, 5.206, 6.512], [-8.103, 5.218, 6.516], [-1.611, 5.202, 6.52], [-4.868, 3.229, 6.536], [-8.113, 3.238, 6.557], [-1.61, 3.222, 6.556], [-6.467, 0.62, 7.441], [-3.248, 2.57, 7.408], [-6.488, 2.597, 7.438], [-3.227, 0.592, 7.484], [-0.002, 0.609, 7.488], [-9.714, 2.589, 7.477], [-6.468, 5.187, 9.258], [-3.216, 5.14, 9.31], [-9.68, 5.174, 9.314], [-3.281, 3.17, 9.31], [-6.505, 3.217, 9.349], [-0.02, 3.192, 9.417], [-1.669, 2.499, 10.189], [-8.075, 0.622, 10.195], [-4.896, 2.542, 10.199], [-4.831, 0.568, 10.239], [-1.593, 0.537, 10.301], [-8.101, 2.627, 10.313], [-2.152, 3.215, 11.982], [-7.538, 0.443, 12.051], [-5.123, 5.269, 12.074], [-1.393, 5.086, 12.073], [-5.05, 3.06, 12.179], [-7.77, 2.534, 12.319], [-3.499, 3.069, 13.096], [-6.556, 3.591, 13.54], [-3.171, 0.5, 13.872], [-9.263, 4.946, 13.896], [-8.562, 2.365, 14.087], [-6.294, 0.916, 14.792], [-1.369, 2.48, 15.488], [-4.606, 3.552, 15.796], [-7.682, 3.564, 16.344], [-8.747, 0.976, 16.443], [-3.803, 0.958, 16.482], [-1.386, 4.856, 17.077], [-6.167, 1.017, 17.968], [-2.843, 2.305, 18.764], [-9.566, 2.264, 18.8], [-8.637, 4.882, 18.765], [-3.703, 4.905, 18.798], [-6.131, 3.505, 19.473], [-1.319, 4.904, 20.566]]}, "structure_relaxed_in_r2scan": {"lattice_angstrom": [[0.0, 5.226, 0.0], [-9.716, 0.0, 0.0], [0.129, 1.399, 37.513]], "species": ["Sb", "Sb", "V", "V", "Sb", "Sb", "V", "Sb", "Sb", "V", "V", "O", "O", "Zn", "Zn", "Zn", "O", "O", "Zn", "Zn", "O", "O", "Zn", "O", "O", "O", "Zn", "Zn", "Zn", "Zn", "O", "O", "Zn", "Zn", "O", "O", "O", "O", "Zn", "Zn", "Zn", "Zn", "O", "Zn", "O", "Zn", "O", "Zn", "O", "Zn", "O", "Zn", "O", "Zn", "O", "Zn", "O", "Zn", "O", "Zn", "O", "Zn", "O", "Zn", "O", "Zn", "O", "Zn", "O", "Zn", "O", "Zn", "O", "Zn", "O", "Zn", "O", "Zn", "O", "Zn", "O", "Zn", "O", "Zn", "O", "Zn", "O", "Zn", "O", "Zn", "Zn", "Zn", "O", "O", "O", "O", "Zn", "Zn", "O", "O", "Zn", "Zn", "Zn", "Zn", "O", "O", "O", "Zn", "O", "Zn", "O", "O", "Zn", "O", "Zn", "Zn", "Zn", "O", "O", "V", "V", "Sb", "Sb", "V", "Sb", "Sb", "Sb", "Sb", "V", "V", "Sb", "Sb", "Sb", "Sb", "V", "V", "Sb", "Sb"], "cartesian_positions_angstrom": [[-4.833, 4.892, -16.46], [-7.8, 4.848, -16.348], [-8.788, 2.233, -16.38], [-3.958, 2.242, -16.353], [-1.5, 0.84, -15.407], [-6.395, 2.342, -14.831], [-8.503, 0.803, -14.013], [-3.39, 3.406, -13.908], [-9.314, 3.472, -13.831], [-6.467, 4.826, -13.235], [-3.25, 0.791, -13.201], [-5.037, 0.584, -12.269], [-7.801, 0.672, -12.183], [-1.467, 2.705, -12.161], [-5.136, 2.644, -12.071], [-7.576, 2.696, -11.995], [-2.041, 0.74, -11.978], [-1.604, 3.214, -10.296], [-8.088, 5.201, -10.316], [-4.882, 5.184, -10.313], [-4.818, 3.213, -10.207], [-8.094, 3.233, -10.174], [-1.655, 5.171, -10.199], [-0.002, 0.595, -9.396], [-6.477, 0.612, -9.362], [-3.289, 0.585, -9.335], [-3.21, 2.558, -9.321], [-9.713, 2.574, -9.321], [-6.45, 2.59, -9.27], [-9.711, 5.204, -7.485], [-0.007, 3.226, -7.472], [-3.223, 3.217, -7.469], [-6.477, 5.216, -7.474], [-3.256, 5.194, -7.45], [-6.468, 3.239, -7.433], [-1.616, 0.612, -6.561], [-8.103, 0.625, -6.557], [-4.865, 0.622, -6.537], [-8.101, 2.606, -6.526], [-1.614, 2.593, -6.52], [-4.843, 2.6, -6.52], [-4.86, 0.002, -4.658], [-4.856, 3.25, -4.668], [-1.618, 0.005, -4.669], [-1.619, 3.25, -4.672], [-8.097, 0.007, -4.67], [-8.098, 3.252, -4.672], [-6.478, 2.62, -3.74], [-6.478, 0.64, -3.74], [-3.239, 2.62, -3.74], [-3.239, 0.64, -3.74], [0.0, 2.62, -3.74], [0.0, 0.64, -3.74], [-3.239, 0.008, -1.87], [-3.239, 3.253, -1.87], [0.0, 0.008, -1.87], [0.0, 3.253, -1.87], [-6.478, 0.008, -1.87], [-6.478, 3.253, -1.87], [-4.858, 2.62, -0.935], [-4.858, 0.64, -0.935], [-1.619, 2.62, -0.935], [-1.619, 0.64, -0.935], [-8.097, 2.62, -0.935], [-8.097, 0.64, -0.935], [-1.619, 0.008, 0.935], [-1.619, 3.253, 0.935], [-8.097, 0.008, 0.935], [-8.097, 3.253, 0.935], [-4.858, 0.008, 0.935], [-4.858, 3.253, 0.935], [-3.239, 2.62, 1.87], [-3.239, 0.64, 1.87], [0.0, 2.62, 1.87], [0.0, 0.64, 1.87], [-6.478, 2.62, 1.87], [-6.478, 0.64, 1.87], [0.0, 0.008, 3.74], [0.0, 3.253, 3.74], [-6.478, 0.008, 3.74], [-6.478, 3.253, 3.74], [-3.239, 0.008, 3.74], [-3.239, 3.253, 3.74], [-1.617, 2.616, 4.668], [-1.619, 0.635, 4.674], [-8.098, 2.621, 4.672], [-8.097, 0.64, 4.674], [-4.86, 2.613, 4.656], [-4.856, 0.636, 4.668], [-4.84, 5.206, 6.518], [-8.092, 5.219, 6.526], [-1.606, 5.201, 6.522], [-4.869, 3.229, 6.538], [-8.105, 3.238, 6.563], [-1.611, 3.22, 6.561], [-6.459, 0.622, 7.442], [-3.253, 2.568, 7.433], [-6.481, 2.598, 7.474], [-3.221, 0.592, 7.471], [0.003, 0.612, 7.474], [-9.711, 2.589, 7.495], [-6.445, 5.201, 9.281], [-3.201, 5.14, 9.312], [-9.674, 5.183, 9.318], [-3.292, 3.171, 9.319], [-6.485, 3.227, 9.369], [-0.02, 3.201, 9.417], [-1.673, 2.496, 10.202], [-8.068, 0.646, 10.17], [-4.891, 2.554, 10.277], [-4.8, 0.582, 10.233], [-1.587, 0.54, 10.289], [-8.099, 2.643, 10.328], [-2.14, 3.191, 11.985], [-7.49, 0.479, 12.035], [-5.088, 5.271, 12.08], [-1.347, 5.07, 12.07], [-5.03, 3.052, 12.258], [-7.784, 2.552, 12.314], [-3.43, 3.002, 13.147], [-6.574, 3.656, 13.526], [-3.152, 0.417, 13.9], [-9.226, 4.979, 13.891], [-8.554, 2.423, 14.089], [-6.33, 0.945, 14.841], [-1.385, 2.497, 15.497], [-4.72, 3.626, 15.924], [-7.734, 3.611, 16.396], [-8.734, 1.022, 16.447], [-3.861, 1.067, 16.438], [-1.403, 4.896, 17.09], [-6.226, 1.089, 17.988], [-2.9, 2.36, 18.747], [-9.643, 2.342, 18.784], [-8.756, 4.965, 18.788], [-3.765, 4.968, 18.761], [-6.228, 3.591, 19.476], [-1.378, 5.018, 20.542]]}}], "notes_on_the_results": {"notes": ["in cell 2 one or more of the contact's atoms have at least four O neighbours, as in their oxide, which the mixed layer's thickness can miss; the barrier is that of this reacted interface", "in cell 2 the two interfaces together hold much more O than the semiconductor's formula gives, as the search could add and remove atoms; a real contact with less O to draw on could have another barrier", "at electron barriers under 0.37 eV the Fermi level is inside r²SCAN's own conduction band, whose electrons may hold the barrier up", "in 2 of its 4 cells the two crystals have mixed, so the interface isn't abrupt: the barrier there is that of the mixed layer found, and not of the contact's own crystal and face, and the interface energy includes the heat of that reaction, as far as this thin cell and short search let it go", "the search could add or remove atoms at the chemical potentials given, as if from a reservoir, and the interface energy includes what that gained; had the two crystals been their only source, with pure elements left over, the same cells would give 0.67 J/m², or less if those elements reacted in turn"]}, "run_times": ["structure search with the learned potential PET-MAD, 4 runs (85 to 140 atoms): 402 to 706 s each on 16 vCPUs (AMD EPYC).", "r²SCAN relaxation in our DFT code, 4 runs (85 to 140 atoms): 106 to 484 s each on 16 vCPUs (AMD EPYC, Intel Xeon).", "r²SCAN single point in our DFT code (135 atoms): 1,198 s on 16 vCPUs (Intel Xeon).", "r²SCAN single point in our DFT code, 3 runs (85 to 140 atoms): 74 to 297 s each on 16 vCPUs (Intel Xeon)."]}